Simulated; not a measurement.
{"formula": "NiPtGa", "space_group": "C2/m", "property": "relaxed structure and formation energy", "method": {"name": "r²SCAN", "program": "our DFT code", "known_error": "On alloys and other crystals with few anions or none in our tests, it missed measured formation enthalpies by 0.05 eV per atom and volumes by 1.5% on average. Its competing phases and elements may have used any of our builds. Put on one zero, their energies agreed within 0.13 meV per atom in nine of ten, but about one magnetic run in fifty ended in another state."}, "notes": ["A learned potential took the relaxation's first steps, and DFT finished it. No distortion of lower symmetry was looked for, except any that an order of spins or orbitals brings, so the crystal may be unstable against one.", "The values with spin–orbit coupling rest on a further run, with no atom moved. All the others leave it out. In our tests on six compounds, our DFT code and VASP differed by 0.01 eV per atom on average in the coupling's effect on the formation energy.", "The hull is built from a list of measured and predicted phases of these elements, in the same method. Most of those were relaxed by a learned potential and then loosely by DFT, which in a few left the potential's cell as it was.", "In our tests the cohesive energies of 22 transition metals missed by 0.4 eV per atom on average, and a compound carries its elements' errors in proportion.", "The states at the Fermi level are averaged over about 0.1 eV.", "A label such as Ni1 counts that element's sites, in the structure's order.", "The formation energy is relative to ferromagnetic fcc Ni, fcc Pt and α-Ga."], "structure": {"cell": {"a": 8.222, "b": 3.772, "c": 5.264, "beta": 103.1}, "sites": [["Ni", "2a", 0, 0, 0], ["Ni", "2c", 0, 0, 0.5], ["Pt", "4i", 0.3249, 0, 0.1965], ["Ga", "4i", 0.3557, 0, 0.696]], "relaxed_in": "r²SCAN", "before_relaxation": {"source": "a calculated one from the Open Quantum Materials Database", "space_group": "C2/m", "cell": {"a": 8.322, "b": 3.801, "c": 5.327, "beta": 103.44}, "sites": [["Ni", "2a", 0, 0, 0], ["Ni", "2c", 0, 0, 0.5], ["Pt", "4i", 0.3251, 0, 0.1954], ["Ga", "4i", 0.3553, 0, 0.6954]]}}, "values": {"formation_energy_eV_per_atom": -0.485, "energy_above_hull_meV_per_atom": 11, "cohesive_energy_eV_per_atom": 4.88, "band_gap_eV": 0.0, "states_at_fermi_level_per_eV_per_atom": 0.39, "unenhanced_sommerfeld_coefficient_mJ_per_K2_per_mol_of_atoms": 0.93, "density_g_per_cm3": 13.51, "volume_Å3_per_atom": 13.25, "magnetic_order": "none", "formation_energy_with_spin_orbit_eV_per_atom": -0.469, "band_gap_with_spin_orbit_eV": 0.0, "states_at_fermi_level_with_spin_orbit_per_eV_per_atom": 0.4, "dimensions_of_bonding": 3, "is_polar": false, "nearest_neighbours_Å": {"Pt–Ga": 2.54, "Ni–Ga": 2.57}, "neighbours": {"Ni1": "4 Ga at 2.58 Å, 2 Ni at 2.63 Å and 6 Pt (2 at 2.64 and 4 at 2.72 Å) [cuboctahedron]", "Ni2": "6 Ga (4 at 2.57 and 2 at 2.87 Å), 2 Ni at 2.63 Å and 4 Pt at 2.67 Å [cuboctahedron]", "Pt": "5 Ga at 2.54 to 2.70 Å, 5 Ni (1 at 2.64, 2 at 2.67 and 2 at 2.72 Å) and 2 Pt at 2.86 Å [cuboctahedron]", "Ga": "5 Pt at 2.54 to 2.70 Å, 5 Ni (2 at 2.57, 2 at 2.58 and 1 at 2.87 Å) and 2 Ga at 3.04 Å"}, "lowest_mixture_of_other_formulas": [{"formula": "Ni2PtGa", "space_group": "P4/mmm", "share_of_atoms": 0.667, "formation_energy_eV_per_atom": -0.391, "structure_is_from": "the Materials Project"}, {"formula": "PtGa", "space_group": "P6_3/mmc", "share_of_atoms": 0.333, "formation_energy_eV_per_atom": -0.708, "structure_is_from": "Alexandria"}], "energy_above_that_mixture_meV_per_atom": 11}, "notes_on_the_results": {"notes": ["Learned potentials relaxed some other structures of this formula and put them higher, and DFT didn't calculate them. The nearest is in space group P6_3/mmc, and is estimated to lie about 65 meV per atom higher.", "The relaxed crystal is itself among the listed phases, one from OQMD.", "No lower state came from starting with parallel or opposed spins."]}, "run_times": {"relaxation_and_ground_state": ["The learned potential PET-OMat, first guess at the structure, which DFT may not use (6 atoms): 8 s on 4 vCPUs (Intel Xeon).", "Our DFT code, r²SCAN single point, 7 runs (6 atoms): from 10 s (400 k-points, light settings) to 32 s (1,296 k-points) on 4 vCPUs (Intel Xeon), summing to 2.2 min.", "Our DFT code, r²SCAN single point, 4 runs (12 atoms, 200 k-points, spin-polarised, light settings): 13 to 29 s each on 16 vCPUs (Intel Xeon), summing to 74 s.", "Our DFT code, r²SCAN relaxation, 2 runs (6 atoms): 10 s (480 k-points, 5 steps) and 16 s (1,296 k-points, 4 steps) on 16 vCPUs (Intel Xeon).", "Our DFT code, r²SCAN single point with band energies (6 atoms, 576 k-points, bands at 768 k-points): 9 s on 16 vCPUs (Intel Xeon).", "Our DFT code, r²SCAN single point with density of states (6 atoms, 240 k-points, 1,920-point k-mesh for the density of states): 6 s on 16 vCPUs (AMD EPYC).", "Our DFT code, r²SCAN+SOC single point with density of states (6 atoms, 240 k-points, 1,920-point k-mesh for the density of states): 28 s on 16 vCPUs (Intel Xeon).", "Together these used 48 vCPU-minutes."]}}